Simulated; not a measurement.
{"formula": "KAlH4", "space_group": "Pnma", "property": "phonon spectrum", "method": {"name": "harmonic phonons by finite displacements in r²SCAN", "program": "The DFT code for the forces and phonopy 4.13 for the interpolation, with our own scripts for the force constants and sums", "known_error": "In our tests of r²SCAN on insulators without moments, the highest optical frequency at Γ, without any longitudinal shift, was typically 1.3% from the measured one (91 crystals) and the entropy at 298 K 1.2% (62), with nine in ten within about 6 and 4%, but one soft polar mode was 30% too low."}, "notes": ["The force constants are from frozen waves at 8 distinct wavevectors, on a superlattice that is at least 11 Å across.", "The LO–TO splitting is from Born charges and ε∞ found by perturbation theory with r²SCAN.", "The optical frequencies at Γ are without the shift of the longitudinal modes.", "The sums over the modes are given whether or not the crystal survives to each temperature, and leave out anharmonicity and thermal expansion.", "An instability between the calculated wavevectors could be missed, as could a weak one to a uniform strain.", "The Debye temperature is that of a Debye spectrum with the same mean frequency, and can lie far from the usual one, which rests on the sound waves.", "The dispersion's lines are in the reciprocal axes of the conventional cell, and run from Γ up to the wave that doubles the primitive cell. A point with * is interpolated, which is least sure for the lowest branches, and can make a real mode imaginary. At ζ = 0 the longitudinal modes have their shift for that direction.", "Wavevectors q are in the reciprocal axes of the conventional cell.", "The remaining notes are on the crystal's structure and ground state.", "The gap in r²SCAN is typically 20 to 30% too narrow, by our tests."], "caution": "Some of these results are doubtful; see the notes after them.", "values": {"has_imaginary_modes": null, "highest_frequency_cm-1": 1849, "optical_frequencies_at_gamma_cm-1": [54, 59, 67, 74, 78, 82, 83, 100, 102, 107, 108, 113, 121, 125, 133, 135, 137, 142, 143, 149, 156, 250, 261, 271, 272, 277, 281, 318, 319, 329, 333, 343, 375, 695, 697, 720, 751, 758, 761, 771, 781, 783, 800, 802, 803, 804, 804, 816, 819, 821, 843, 864, 890, 1726, 1726, 1737, 1740, 1740, 1742, 1763, 1775, 1776, 1781, 1783, 1799, 1827, 1832, 1833, 1845], "highest_longitudinal_frequency_at_gamma_cm-1": 1849, "frequencies_at_zone_boundary_cm-1": {"q = (0, 0, 1/2)": [39, 39, 54, 54, 66, 66, 83, 83, 96, 96, 104, 104, 112, 112, 122, 122, 126, 126, 129, 129, 146, 146, 152, 152, 254, 254, 269, 269, 281, 281, 312, 312, 326, 326, 361, 361, 697, 697, 755, 755, 773, 773, 776, 776, 796, 796, 798, 798, 808, 808, 816, 816, 850, 850, 880, 880, 1727, 1727, 1739, 1739, 1749, 1749, 1774, 1774, 1783, 1783, 1792, 1792, 1828, 1828, 1842, 1842], "q = (0, 1/2, 1/2)": [47, 47, 53, 53, 77, 77, 88, 88, 92, 92, 95, 95, 109, 109, 111, 111, 121, 121, 141, 141, 147, 147, 149, 149, 231, 231, 290, 290, 293, 293, 338, 338, 343, 343, 357, 357, 704, 704, 733, 733, 774, 774, 791, 791, 795, 795, 802, 802, 806, 806, 833, 833, 835, 835, 866, 866, 1732, 1732, 1742, 1742, 1748, 1748, 1779, 1779, 1783, 1783, 1783, 1783, 1829, 1829, 1838, 1838], "q = (1/2, 0, 0)": [47, 47, 47, 47, 67, 67, 69, 69, 82, 82, 95, 95, 102, 102, 117, 117, 125, 125, 133, 133, 153, 153, 164, 164, 253, 253, 274, 274, 296, 296, 312, 312, 331, 331, 350, 350, 696, 696, 734, 734, 759, 759, 776, 776, 800, 800, 803, 803, 816, 816, 832, 832, 841, 841, 894, 894, 1726, 1726, 1740, 1740, 1740, 1740, 1769, 1769, 1779, 1779, 1805, 1805, 1829, 1829, 1846, 1846], "q = (0, 1/2, 0)": [47, 47, 61, 61, 70, 70, 80, 80, 91, 91, 92, 92, 94, 94, 103, 103, 133, 133, 138, 138, 139, 139, 157, 157, 261, 261, 273, 273, 314, 314, 331, 331, 341, 341, 347, 347, 708, 708, 750, 750, 780, 780, 784, 784, 800, 800, 804, 804, 810, 810, 823, 823, 832, 832, 862, 862, 1734, 1734, 1740, 1740, 1760, 1760, 1770, 1770, 1778, 1778, 1788, 1788, 1829, 1829, 1837, 1837], "q = (1/2, 0, 1/2)": [56, 56, 58, 58, 69, 69, 75, 75, 87, 87, 107, 107, 107, 107, 120, 120, 122, 122, 138, 138, 144, 144, 150, 150, 256, 256, 296, 296, 298, 298, 300, 300, 300, 300, 361, 361, 697, 697, 751, 751, 757, 757, 775, 775, 801, 801, 806, 806, 812, 812, 814, 814, 866, 866, 870, 870, 1727, 1727, 1739, 1739, 1752, 1752, 1758, 1758, 1782, 1782, 1803, 1803, 1830, 1830, 1842, 1842], "q = (1/2, 1/2, 0)": [56, 56, 56, 56, 65, 65, 65, 65, 90, 90, 90, 90, 103, 103, 103, 103, 135, 135, 135, 135, 149, 149, 149, 149, 277, 277, 277, 277, 317, 317, 317, 317, 341, 341, 341, 341, 720, 720, 720, 720, 787, 787, 787, 787, 805, 805, 805, 805, 820, 820, 820, 820, 846, 846, 846, 846, 1738, 1738, 1738, 1738, 1758, 1758, 1758, 1758, 1789, 1789, 1789, 1789, 1833, 1833, 1833, 1833], "q = (1/2, 1/2, 1/2)": [65, 65, 65, 65, 79, 79, 79, 79, 95, 95, 95, 95, 108, 108, 108, 108, 124, 124, 124, 124, 148, 148, 148, 148, 262, 262, 262, 262, 318, 318, 318, 318, 351, 351, 351, 351, 714, 714, 714, 714, 788, 788, 788, 788, 799, 799, 799, 799, 821, 821, 821, 821, 850, 850, 850, 850, 1735, 1735, 1735, 1735, 1762, 1762, 1762, 1762, 1787, 1787, 1787, 1787, 1834, 1834, 1834, 1834]}, "dispersion_cm-1": {"(ζ, 0, 0)": {"ζ = 0": [0, 0, 0, 54, 59, 67, 74, 78, 83, 84, 100, 102, 108, 113, 117, 121, 125, 133, 135, 137, 142, 149, 156, 168, 250, 261, 271, 273, 277, 281, 318, 319, 329, 333, 343, 375, 695, 697, 720, 751, 758, 761, 771, 783, 800, 802, 803, 804, 804, 816, 819, 821, 843, 864, 890, 894, 1726, 1726, 1737, 1739, 1739, 1742, 1763, 1777, 1781, 1783, 1799, 1804, 1827, 1833, 1845, 1847], "ζ = 1/4*": [25, 26, 37, 57, 59, 63, 73, 78, 82, 86, 94, 102, 105, 108, 117, 121, 122, 129, 131, 135, 150, 153, 157, 168, 250, 258, 272, 276, 279, 291, 318, 322, 329, 329, 340, 368, 695, 697, 724, 748, 754, 763, 772, 780, 800, 801, 802, 803, 810, 820, 822, 824, 840, 857, 892, 894, 1726, 1726, 1738, 1739, 1739, 1741, 1765, 1775, 1780, 1780, 1802, 1805, 1827, 1832, 1845, 1847], "ζ = 1/2": [47, 47, 47, 47, 67, 67, 69, 69, 82, 82, 95, 95, 102, 102, 117, 117, 125, 125, 133, 133, 153, 153, 164, 164, 253, 253, 274, 274, 296, 296, 312, 312, 331, 331, 350, 350, 696, 696, 734, 734, 759, 759, 776, 776, 800, 800, 803, 803, 816, 816, 832, 832, 841, 841, 894, 894, 1726, 1726, 1740, 1740, 1740, 1740, 1769, 1769, 1779, 1779, 1805, 1805, 1829, 1829, 1846, 1846]}, "(0, ζ, 0)": {"ζ = 0": [0, 0, 0, 54, 59, 67, 74, 78, 82, 83, 100, 107, 108, 113, 121, 125, 133, 135, 137, 142, 143, 149, 156, 159, 250, 261, 271, 272, 278, 281, 318, 319, 329, 333, 343, 376, 695, 720, 751, 758, 761, 771, 781, 783, 796, 800, 802, 803, 804, 816, 819, 821, 830, 843, 864, 890, 1726, 1737, 1739, 1739, 1742, 1763, 1774, 1775, 1777, 1781, 1783, 1799, 1827, 1832, 1833, 1845], "ζ = 1/4*": [31, 43, 54, 56, 60, 71, 74, 75, 78, 80, 99, 100, 101, 103, 116, 121, 127, 130, 141, 141, 144, 148, 154, 155, 259, 265, 265, 278, 288, 312, 313, 313, 337, 339, 351, 364, 701, 716, 753, 757, 761, 777, 781, 788, 790, 802, 802, 803, 811, 812, 822, 823, 834, 836, 860, 880, 1729, 1736, 1739, 1741, 1746, 1766, 1773, 1776, 1776, 1780, 1780, 1796, 1827, 1831, 1834, 1842], "ζ = 1/2": [47, 47, 61, 61, 70, 70, 80, 80, 91, 91, 92, 92, 94, 94, 103, 103, 133, 133, 138, 138, 139, 139, 157, 157, 261, 261, 273, 273, 314, 314, 331, 331, 341, 341, 347, 347, 708, 708, 750, 750, 780, 780, 784, 784, 800, 800, 804, 804, 810, 810, 823, 823, 832, 832, 862, 862, 1734, 1734, 1740, 1740, 1760, 1760, 1770, 1770, 1778, 1778, 1788, 1788, 1829, 1829, 1837, 1837]}, "(0, 0, ζ)": {"ζ = 0": [0, 0, 0, 54, 59, 67, 74, 78, 82, 83, 102, 107, 108, 109, 121, 122, 125, 133, 135, 137, 143, 149, 156, 167, 250, 261, 271, 272, 277, 281, 318, 319, 329, 333, 343, 375, 695, 697, 751, 758, 761, 771, 781, 783, 784, 800, 802, 804, 804, 816, 819, 821, 843, 855, 864, 891, 1726, 1726, 1739, 1739, 1742, 1763, 1775, 1776, 1777, 1781, 1783, 1801, 1827, 1832, 1833, 1849], "ζ = 1/4*": [22, 30, 50, 52, 61, 67, 71, 77, 85, 97, 103, 106, 109, 111, 122, 123, 124, 131, 132, 133, 143, 148, 152, 162, 252, 255, 269, 273, 276, 288, 304, 326, 328, 330, 341, 374, 696, 697, 752, 760, 763, 772, 781, 781, 785, 798, 801, 802, 809, 813, 813, 820, 846, 854, 870, 888, 1726, 1726, 1739, 1739, 1744, 1757, 1774, 1775, 1780, 1782, 1786, 1798, 1827, 1830, 1837, 1847], "ζ = 1/2": [39, 39, 54, 54, 66, 66, 83, 83, 96, 96, 104, 104, 112, 112, 122, 122, 126, 126, 129, 129, 146, 146, 152, 152, 254, 254, 269, 269, 281, 281, 312, 312, 326, 326, 361, 361, 697, 697, 755, 755, 773, 773, 776, 776, 796, 796, 798, 798, 808, 808, 816, 816, 850, 850, 880, 880, 1727, 1727, 1739, 1739, 1749, 1749, 1774, 1774, 1783, 1783, 1792, 1792, 1828, 1828, 1842, 1842]}}, "density_of_states": {"bin_width_cm-1": 100, "percent_of_modes": [16, 18, 8, 9, 0, 0, 1, 12, 15, 0, 0, 0, 0, 0, 0, 0, 0, 16, 6]}, "mean_frequency_cm-1": 701, "mean_frequency_by_element_cm-1": {"K": 94, "Al": 231, "H": 970}, "debye_temperature_of_the_mean_frequency_K": 1345, "widest_gap_cm-1": 832, "branch_groups": [{"branches": 24, "range_cm-1": [0, 168], "kinetic_energy_percent": {"K": 49, "Al": 43}}, {"branches": 12, "range_cm-1": [231, 376], "kinetic_energy_percent": {"H": 94}}, {"branches": 20, "range_cm-1": [695, 894], "kinetic_energy_percent": {"H": 96}}, {"branches": 12, "range_cm-1": [1726, 1805], "kinetic_energy_percent": {"H": 96}}, {"branches": 4, "range_cm-1": [1827, 1849], "kinetic_energy_percent": {"H": 99}}], "zero_point_energy_meV_per_atom": 130.4, "vibrational_free_energy_meV_per_atom": {"50 K": 130, "100 K": 128, "200 K": 117, "298 K": 100, "600 K": 23, "1000 K": -125}, "vibrational_entropy_J_per_K_mol_atoms": {"50 K": 2.5, "100 K": 6.8, "200 K": 13.5, "298 K": 18.6, "600 K": 30.1, "1000 K": 40.5}, "isochoric_heat_capacity_J_per_K_mol_atoms": {"50 K": 4.5, "100 K": 8.0, "200 K": 11.5, "298 K": 14.0, "600 K": 18.9, "1000 K": 21.9}, "isochoric_specific_heat_at_298_K_J_per_g_K": 1.2, "mean_on_site_force_constant_N_per_m": {"K": 25, "Al": 282, "H": 77}, "rms_displacement_along_one_axis_at_298_K_Å": null, "rms_displacement_along_one_axis_at_0_K_Å": null, "rms_displacement_by_axis_at_298_K_Å": null}, "measured": ["Measured: highest zone-centre phonon 1779 cm⁻¹ (Raman)."], "structure": {"cell": {"a": 8.788, "b": 5.701, "c": 7.268}, "sites": [["K", "4c", 0.1769, 0.25, 0.1636], ["Al", "4c", 0.0687, 0.25, 0.6811], ["H", "4c", 0.2129, 0.25, 0.5417], ["H", "4c", 0.4076, 0.25, 0.9272], ["H", "8d", 0.0802, 0.0198, 0.8127]], "relaxed_in": "r²SCAN", "starting_structure": "a calculated one from the Materials Project"}, "ground_state": {"method": "r²SCAN", "program": "dft", "energy_above_hull_meV_per_atom": 0, "magnetic_order": "none"}, "notes_on_the_results": {"notes": ["The zone's boundary is listed only where a wave doubles the cell. The softest mode there has 66% of its kinetic energy on K and 30% on Al, and moves the atoms mostly along b.", "A mode at Γ or on the zone's boundary is too soft, beside the calculation's noise, to be sure of its frequency or that it's real, so the displacements are unsettled and may be far off, and the sums at 50 to 200 K are less sure than the rest."]}, "run_times": {"this_property": ["r²SCAN single point, 23 runs (24 atoms, 32 k-points): 15 to 22 s each on 4 vCPUs (AMD EPYC), summing to 7.3 min.", "r²SCAN single point, 71 runs (48 atoms, 16 k-points): 10 to 20 s each on 16 vCPUs, summing to 15 min.", "r²SCAN DFPT permittivity and Born charges with their ground state (24 atoms, 24 k-points, further k-points of its own for the field's response): 13 s on 16 vCPUs (AMD EPYC).", "phonopy, phonon spectrum and thermal properties from given force constants (24 atoms): 11 s on 4 vCPUs (Intel Xeon).", "phonopy, phonon density of states from given force constants (24 atoms): 6 s on 4 vCPUs (Intel Xeon).", "phonopy, phonon dispersion from given force constants (24 atoms): 3 s on 4 vCPUs (Intel Xeon).", "Together these used 4.6 vCPU-hours."]}}